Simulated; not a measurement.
{"formula": "PbIn2CrF8", "space_group": "P-1", "property": "band gap", "method": {"name": "HSE06, without phonons or spin–orbit coupling, but for the values that name the coupling", "program": "dft", "known_error": "In our tests on 44 magnetic insulators of 3d metals, HSE06 missed the measured gap, mostly an edge of absorption, by 0.7 eV on average, and was usually too wide."}, "notes": ["The least direct gap is taken within one spin.", "Excitations within a partly filled d shell can absorb light far below this gap.", "That is with the moments along c, and is only an estimate, since a magnet's band edges may be other states in the two methods.", "Coordinates of k are in the reciprocal axes of the conventional cell.", "The remaining notes are on the crystal's structure and ground state.", "r²SCAN+U can choose the wrong magnetic order, or give one to a crystal that really has none."], "caution": "The crystal's structure or ground state is in some doubt; see the notes after the results.", "values": {"band_gap_eV": 3.17, "gap_type": "indirect", "valence_top_at": "zone-boundary point k = (0, 0, 0.5)", "conduction_bottom_at": "zone-boundary point k = (0, 0.5, −0.5)", "least_direct_gap_eV": 3.31, "least_direct_gap_at": "zone-boundary point k = (0, 0.5, −0.5)", "band_gap_with_spin_orbit_eV": 3.11, "sizes_of_the_largest_moments_within_atomic_spheres_μB": {"Cr": 3.05}}, "structure": {"cell": {"a": 5.252, "b": 5.513, "c": 6.429, "alpha": 91.87, "beta": 93.02, "gamma": 92.4}, "sites": [["Pb", "1a", 0, 0, 0], ["In", "2i", 0.459, 0.5404, 0.715], ["Cr", "1b", 0, 0, 0.5], ["F", "2i", 0.1034, 0.7358, 0.6745], ["F", "2i", 0.1671, 0.2302, 0.7117], ["F", "2i", 0.3703, 0.1039, 0.2363], ["F", "2i", 0.3026, 0.6051, 0.0356]], "relaxed_in": "r²SCAN+U (U = 1 eV on Cr)", "starting_structure": "a calculated one from the Alexandria database"}, "ground_state": {"method": "r²SCAN+U", "program": "dft", "energy_above_hull_meV_per_atom": 78, "band_gap_eV": 1.95, "band_gap_with_spin_orbit_eV": 1.89, "magnetic_order": "ferromagnetic", "kind_of_order_is_decided_in_this_method": false}, "notes_on_the_results": {"notes": ["Both edges belong to the majority spin.", "The gap with spin–orbit coupling is HSE06's, less the 0.06 eV that the coupling takes from the gap in r²SCAN+U on this structure.", "The remaining notes are on the crystal's structure and ground state.", "The magnetic order is undecided, since the lowest states are too close to rank with confidence.", "The gap depends on the order: in r²SCAN+U and on the same k-points, another state, with opposed spins and no net moment, has a gap that is 0.11 eV wider."]}, "run_times": {"this_property": ["HSE06 single point with band energies (12 atoms, 40 k-points, bands at 5 k-points, spin-polarised): 36 s on 16 vCPUs (Intel Xeon)."]}}